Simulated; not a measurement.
{"formula": "CuNi5Se8", "space_group": "F-43m", "property": "electric field gradients and quadrupole couplings", "method": {"name": "r²SCAN", "program": "our DFT code", "known_error": "In our tests on 74 crystals, none a known magnet or with a U, 83 quadrupole couplings lay typically 10% from the measured ones, but small ones can be far off, and in four salts with nearly degenerate d orbitals Fe's Mössbauer splittings were mostly 1.6 to 3 times too large."}, "notes": ["The gradients are for atoms at rest. Vzz is the tensor's principal value of largest size. A coupling is the size of eQVzz/h, for the isotope's tabulated quadrupole moment Q (Stone, IAEA, INDC(NDS)-0833, 2021). A site's number counts its element's sites in the structure's order.", "The gradients are those of the magnetic state, whose order, uneven filling of the orbitals or slight distortion can give a site a gradient or an asymmetry that the structure's symmetry forbids. Where it makes a site's atoms differ, the largest is given. An NQR line leaves out the hyperfine field of that order, which would split it.", "The remaining notes are on the crystal's structure and ground state.", "Without a U, r²SCAN can turn an insulating sulfide or selenide with moments into a metal, as r²SCAN did GaV₄S₈ in our tests, though most such metals had no gap in HSE06 either.", "r²SCAN can give a metal moments that are too large, or that the real one lacks, and can choose the wrong order."], "caution": "Some of these results are doubtful; see the notes after them.", "values": {"sites": {"Cu": {"Vzz_1e21_V_per_m2": 0.0}, "Ni1": {"Vzz_1e21_V_per_m2": 0.0}, "Ni2": {"Vzz_1e21_V_per_m2": -2.12, "asymmetry": 0.0, "Vzz_axis": "along ⟨111⟩", "isotope": "61Ni", "quadrupole_coupling_size_MHz": 8.29, "highest_NQR_line_MHz": 4.15}, "Se1": {"Vzz_1e21_V_per_m2": null}, "Se2": {"Vzz_1e21_V_per_m2": null}}}, "structure": {"cell": {"a": 10.019}, "sites": [["Cu", "4a", 0, 0, 0], ["Ni", "4c", 0.25, 0.25, 0.25], ["Ni", "16e", 0.625, 0.625, 0.625], ["Se", "16e", 0.3836, 0.3836, 0.3836], ["Se", "16e", 0.8646, 0.8646, 0.8646]], "relaxed_in": "r²SCAN", "starting_structure": "a calculated one from the Open Quantum Materials Database"}, "ground_state": {"method": "r²SCAN", "program": "our DFT code", "energy_above_hull_meV_per_atom": 4, "magnetic_order": "ferrimagnetic"}, "notes_on_the_results": {"notes": ["In 10²¹ V/m², Vzz comes out as +0.16 (asymmetry 0.00) at Se1 and +0.33 (asymmetry 0.00) at Se2. That isn't given as a value, since it changes much with the k-points.", "By Löwdin's projections, Ni2's d orbitals hold 8.66 electrons, and dxy + dx²−y² − (dxz + dyz)/2 − dz² is −0.03, with z along the axis of Vzz. These counts move charge from anions to cations, so they compare only between sites with like neighbours, and to about 0.03 electron. A positive imbalance makes Vzz more positive, but uneven p orbitals, which aren't counted, often outweigh it.", "The gradient at Ni2 is less sure than the known error says. In our repeats of gradients over 0.3 × 10²¹ V/m² that passed our other checks, our DFT code's and VASP's sizes differed by over a quarter at 17 of 48 sites of Ni and 12 of 44 of Ir, against 4% of all others."]}, "run_times": {"this_property": ["Our DFT code, r²SCAN single point with electric field gradients (14 atoms, 9×9×9 k-mesh, spin-polarised): 53 s on 16 vCPUs (AMD EPYC).", "Our DFT code, r²SCAN single point with electric field gradients (14 atoms, 7×7×7 k-mesh, spin-polarised): 1.8 min on 4 vCPUs (AMD EPYC).", "Our DFT code, r²SCAN single point (14 atoms, 7×7×7 k-mesh, spin-polarised): 1.8 min on 4 vCPUs (AMD EPYC).", "Together these used 29 vCPU-minutes."]}}